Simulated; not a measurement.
{"formula": "Sr2Ir(OH)8", "space_group": "P2_1/c", "property": "a calculation that gave no result", "of": {"calculation": "Bader's analysis"}, "method": {"name": "Bader's analysis, for the crystal as relaxed in r²SCAN", "program": "dft"}, "notes": ["The remaining notes are on the crystal's structure and ground state.", "The magnetic orders were compared without spin–orbit coupling, which is strong on Ir, and can change which is lowest.", "r²SCAN can choose the wrong magnetic order, or give one to a crystal that really has none."], "caution": "The crystal's structure or ground state is in some doubt; see the notes after the results.", "structure": {"cell": {"a": 5.966, "b": 11.012, "c": 5.955, "beta": 112.73}, "sites": [["Sr", "4e", 0.2768, 0.1263, 0.6065], ["Ir", "2a", 0, 0, 0], ["O", "4e", 0.0224, 0.1695, 0.8758], ["O", "4e", 0.1144, 0.5629, 0.2495], ["O", "4e", 0.3485, 0.0272, 0.2324], ["O", "4e", 0.4388, 0.7299, 0.4715], ["H", "4e", 0.1393, 0.695, 0.734], ["H", "4e", 0.2395, 0.6259, 0.3346], ["H", "4e", 0.3611, 0.7406, 0.0761], ["H", "4e", 0.411, 0.0912, 0.1607]], "relaxed_in": "r²SCAN", "starting_structure": "a measured one from the Crystallography Open Database"}, "ground_state": {"method": "r²SCAN", "program": "dft", "energy_above_hull_meV_per_atom": 0, "magnetic_order": "ferromagnetic", "kind_of_order_is_decided_in_this_method": false}, "notes_on_the_results": {"notes": ["The DFT code has no result, since this run didn't finish.", "The remaining notes are on the crystal's structure and ground state.", "The magnetic order is undecided, since the lowest states are too close to rank with confidence.", "The gap depends on the order: in r²SCAN and on the same k-points, another state, with opposed spins and no net moment, has a gap that is 0.06 eV wider.", "Without a U, the gap in r²SCAN of a compound with moments on an open d shell can be several times too narrow."]}, "run_times": {"this_calculation": ["r²SCAN single point with Bader charges, stopped by an error, 3 runs (38 atoms, 120 k-points, spin-polarised): 2.6 to 4.6 min each on 16 vCPUs (AMD EPYC), summing to 9.7 min."]}}